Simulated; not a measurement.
{"formula": "Eu2NH", "space_group": "R-3m", "property": "optical response and colour of a metal", "method": {"name": "r²SCAN", "program": "dft", "known_error": "In our tests on 21 metals, its reflectance near 633 nm missed the measured one by 4 percentage points in the median, but by 19 to 28 in copper, TiN and AuAl₂, and in an earlier test by 38 in VN."}, "notes": ["The spectrum is that of independent particles, without local fields or spin–orbit coupling. The free electrons' damping isn't calculated, but taken as 0.1 eV. The transitions between bands are smeared by 0.1 eV, and their lifetimes, which would smooth peaks and dips, are left out.", "A reflectance is a flat surface's at normal incidence, and the colour is that of its mirror reflection in daylight. They and ε are means over polarisations. The film is free-standing and has that mean ε, and the sunlight is AM1.5G. The sphere is far smaller than the wavelength, and a value for a range is a mean over photon energy. The dip is the lowest clear local minimum from 390 to 750 nm, and its place is only rough.", "These are the figures of the magnetic order that is given, and can change much with that order. The plasma energy and colour can be far off if the moments are false. r²SCAN misplaces the f levels of Eu, so the transitions from or to them are unreliable.", "The lowest plasmon is taken as the first energy at which ε₁ rises through zero with an ε₂ under 2, or under 5 if that zero is sharp. The strongest peak of energy loss can lie far higher. Over 8 eV ε₁ often grazes zero, so the plasmon can be many eV wide, and another zero could have counted. Its energy hasn't been tested against measurement.", "The remaining notes are on the crystal's structure and ground state.", "r²SCAN can make the volume of a compound of divalent Eu 5% too small.", "r²SCAN can choose the wrong magnetic order in a metal."], "caution": "The crystal's structure or ground state is in some doubt; see the notes after the results.", "values": {"unscreened_plasma_energy_of_free_electrons_eV": 1.29, "least_unscreened_plasma_energy_over_polarisations_eV": 0.89, "polarisation_of_plasmon_and_onset": "across c", "lowest_plasmon_eV": 11.95, "interband_onset_eV": null, "reflectance_percent": {"450 nm": 21, "550 nm": 15, "633 nm": 11, "650 nm": 13}, "permittivity_at_633_nm": {"ε1": 2.5, "ε2": 2.0}, "dip_in_reflectance": {"wavelength_nm": 620, "reflectance_percent": 11}, "interband_ε2": {"0.5 eV": 21, "0.75 eV": 13, "1 eV": 8.0, "1.25 eV": 7.8, "1.5 eV": 6.7, "2 eV": 1.8, "3 eV": 3.1, "5 eV": 4.7}, "colour_CIELAB": {"L*": 45, "a*": -3, "b*": -13, "C*": 13}, "sunlight_absorbed_by_an_opaque_piece_percent": 73, "daylight_through_a_10_nm_film_percent": 81, "width_of_hyperbolic_range_eV": 0.0, "absorption_of_a_small_sphere_in_water_um2_per_um3": {"400 to 700 nm": 8.2, "700 to 1350 nm": 13}, "mean_interband_ε2_from_800_to_2500_nm": 11}, "structure": {"cell": {"a": 3.622, "c": 18.236}, "sites": [["Eu", "6c", 0, 0, 0.2578], ["N", "3a", 0, 0, 0], ["H", "3b", 0, 0, 0.5]], "relaxed_in": "r²SCAN", "starting_structure": "a calculated one, made by putting other elements into a structure from the Materials Project or the Crystallography Open Database and relaxing it with the learned potential PET-OMat"}, "ground_state": {"method": "r²SCAN", "program": "dft", "energy_above_hull_meV_per_atom": 0, "magnetic_order": "ferromagnetic"}, "notes_on_the_results": {"notes": ["The free electrons' plasma energy is 1.29 eV (1.4 across c and 0.9 along c). The plasmon is given for light polarised across c, where the crystal conducts best. That polarisation's ε₁ first rises through zero at 0.42 eV, but with an ε₂ of 25 that is too damped to count as a plasmon. The lowest zero that is sharp, or has little loss, is the plasmon at 11.95 eV.", "Up to 8 eV, the mean ε₂ of the transitions between bands has local peaks of 7.6 at 4.0 eV, 5.4 at 5.7 eV and 5.2 at 6.5 eV. For light polarised across c, the ε₂ of the transitions between bands is already over 1 at 0.3 eV, the lowest energy that is looked at, so no onset is given. A clear window, in which it stays under 1 just above the plasmon, is looked for only where the plasmon lies under 5 eV.", "Between 0.5 and 5 eV, a small sphere of it in water absorbs with its most prominent peak at 1.70 eV, where its cross-section for each volume is 20 μm² per μm³ and ε is 0.93 + 4.1i for the polarisation that absorbs most. By 5 eV that cross-section has risen further, to 47. The sphere's plasmon needs ε₁ near −3.5 and a small ε₂.", "From 0.62 eV to 0.98 eV, ε₁ is negative for one polarisation and positive for another, and that is the widest of several such stretches. But to count as hyperbolic it has to be larger in size than ε₂ in both, and no such range is 0.05 eV wide. Within that stretch it comes nearest at 0.84 eV, where ε is −1.9 + 12i across c and 4.1 + 7.8i along c.", "The remaining notes are on the crystal's structure and ground state.", "r²SCAN puts europium's filled 4f states too high, which often closes a gap, and then makes its magnetic order unreliable. In that functional the crystal's electrons nearly fill whole bands, so the real one may well be a semiconductor."]}, "run_times": {"this_property": ["r²SCAN single point with independent-particle optics (4 atoms, 2,916 k-points, 74 bands, k·p interpolation between the k-points, spin-polarised): 1.7 min on 4 vCPUs (Intel Xeon)."]}}